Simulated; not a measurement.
{"formula": "Ce3Tl5", "space_group": "Cmcm", "property": "Bader charges", "method": {"name": "r²SCAN, with Bader's analysis of the density", "program": "our DFT code", "known_error": "In our tests on over 100 crystals, our DFT code's and VASP's mean charges of an element differed by 0.01 e in the median, and by about 0.3 e at most, in perchlorates, where our DFT code's match a calculation with all the electrons."}, "notes": ["Sites are numbered by element in the order of the structure's list, and are given only where an element's atoms differ by 0.05 e or more.", "A Bader charge is not an oxidation state: in a salt it's usually smaller, and in an alloy it also counts how the atoms share the space.", "Our own script averages the atoms' charges, and gives any maximum of the density on a bond between two like atoms of a non-metal or metalloid to those atoms.", "Electrons between the atoms, as in an electride, count as an atom's unless the density has a maximum there.", "The values leave out spin–orbit coupling.", "The remaining notes are on the crystal's structure and ground state.", "r²SCAN leaves the 4f electron of trivalent Ce at the Fermi level, which can make an insulator a metal. A partly filled 4f shell has several states in r²SCAN, and a calculation can end in one that is up to 0.1 eV per atom above the lowest.", "r²SCAN can give a metal moments that are too large, or that the real one lacks, and can choose the wrong order."], "caution": "The crystal's structure or ground state is in some doubt; see the notes after the results.", "values": {"mean_charges_e": {"Ce": 1.37, "Tl": -0.82}, "charges_of_unlike_sites_e": {"Tl1": -0.6, "Tl2": -0.85, "Tl3": -0.9}, "mean_basin_volumes_Å3": {"Ce": 24.5, "Tl": 32.1}}, "structure": {"cell": {"a": 10.436, "b": 8.433, "c": 10.64}, "sites": [["Ce", "4c", 0, 0.1224, 0.25], ["Ce", "8e", 0.2957, 0, 0], ["Tl", "4c", 0, 0.5055, 0.25], ["Tl", "8f", 0, 0.1973, 0.5464], ["Tl", "8g", 0.2159, 0.7864, 0.25]], "relaxed_in": "r²SCAN", "starting_structure": "a calculated one from the Open Quantum Materials Database"}, "ground_state": {"method": "r²SCAN", "program": "our DFT code", "energy_above_hull_meV_per_atom": 0, "magnetic_order": "antiferromagnetic", "kind_of_order_is_decided_in_this_method": false}, "notes_on_the_results": {"notes": ["The remaining notes are on the crystal's structure and ground state.", "The magnetic order is undecided, since the lowest states are too close to rank with confidence."]}, "run_times": {"this_property": ["Our DFT code, r²SCAN single point with Bader charges (16 atoms, 192 k-points, spin-polarised): 27 min on 16 vCPUs (AMD EPYC)."]}}